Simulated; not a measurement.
{"material": "RhGa on 4H-SiC(0001)", "family": "contacts to silicon carbide", "design": {"semiconductor": "4H-SiC", "face": "(0001)", "contact": "RhGa"}, "name": "RhGa on 4H-SiC(0001)", "semiconductor": "4H-SiC", "semiconductor_face": "(0001)", "contact": "RhGa", "contact_structure": "relaxed from COD 1540930", "contact_space_group": "Pm-3m", "spin": "none, so any magnetic order is left out", "terminating_element": null, "segregated_element": null, "method": "Periodic cells of alternating semiconductor and contact, each with two interfaces and its own orientation of the contact, which takes the strain. The learned potential PET-MAD chose each cell's endings and arrangement. Our DFT code then relaxed all but the semiconductor's middle in r²SCAN (PAW, 480 eV). A barrier joins r²SCAN's Fermi level to the bulk's HSE06 band edges through the electrostatic potential in that middle, with spin–orbit coupling in the valence edge. It is the named face's, and the interface energy is the mean of that face's and the opposite one's. The interface energy is against the bulk semiconductor and the strained contact, whose strain energy is the learned potential's, at the chemical potentials given, which are in the middle of any range that is left free, and against the pure element for any added atoms. That with no reservoir has each cell at the potentials that favour it least, of those that the two crystals allow. A relaxation has settled once its forces are under 0.12 eV/Å and the next step promises under 0.03 eV, or once they are under 0.35 eV/Å and two steps have gained under 0.03 eV.", "check_against_measurements": {"summary": "This method failed its comparison with measurements on such contacts. Against 8 published barriers of cleanly laid or reacted contacts on bare 6H-SiC, it was 0.39 eV off (root mean square), and 0.18 eV too high on average. Seven more, on oxygen-covered 3C-SiC, were 0.71 eV too low. Over all 15, the difference between two contacts was 0.51 eV off, which is worse than the 0.41 eV of predicting none, and had the right sign in only 12 of 23 pairs that differ by 0.2 eV or more. Most compounds, and interface energies, are unchecked. The calculated gaps are 0.11 to 0.14 eV under the measured ones in Hara's thesis (Kyoto University). So these values are this method's, and aren't known to be a real contact's.", "properties": {}}, "notes": ["with one cell, the barrier is that of the arrangement found, and another search could give a different one", "on this polar face the barrier is rough, as the potential's slope in the semiconductor's middle is followed in a straight line to the face", "every interface is clean and at 0 K; the search lets the outer 3 to 4 Å of each crystal mix, which for a reactive metal can take up most or all of the contact, as that may be only 11 Å thick", "the search is short and can miss the lowest arrangement, and the barriers have no image lowering or band bending", "the k-mesh is shifted to leave out the zone's centre, so states at a band's very edge aren't sampled; a negative barrier means that the Fermi level lies in the band, and its size is rough", "VASP supplied the band edges' small steps from the k-mesh to the true extrema, and the spin–orbit shift", "the search could add or remove outer atoms, so the element that meets the contact needn't be the one that usually ends this face"], "electron_barrier_eV": 1.66, "hole_barrier_eV": 1.47, "hse06_band_gap_eV": 3.14, "interface_energy_J_per_m2": 1.52, "interface_energy_with_no_reservoir_J_per_m2": 2.37, "values_are": "means over the cells", "cells_without_a_result": 0, "barrier_standard_error_eV": 0.27, "barrier_standard_error_is": "from the 0.27 eV by which such a contact's cells usually scatter", "chemical_potentials_against_the_elements_eV": {"Si": -0.36, "C": -0.36, "Rh": -0.73, "Ga": -0.73}, "cells": [{"contact_face": "(111)", "contact_strains_percent": [-4.2, -4.2], "area_angstrom2": 57.4, "formula": "C56Ga28Rh32Si65", "electron_barrier_eV": 1.66, "hole_barrier_eV": 1.47, "interface_energy_J_per_m2": 1.52, "rough_electron_barrier_at_the_opposite_face_eV": 1.77, "k_mesh": [4, 4, 1], "largest_force_eV_per_angstrom": 0.141, "relaxation_settled": true, "thickest_mixed_layer_angstrom": 0.0, "contact_atoms": 60, "contact_atoms_over_3.6_angstrom_from_the_semiconductors": 38, "structure_from_the_learned_potential": {"lattice_angstrom": [[-1.538, 7.991, 0.0], [-6.152, -5.327, 0.0], [-0.881, -3.098, 36.943]], "species": ["Ga", "Ga", "Ga", "Ga", "Rh", "Rh", "Rh", "Rh", "Ga", "Ga", "Ga", "Ga", "Rh", "Rh", "Rh", "Rh", "Si", "Si", "Si", "Si", "Si", "Si", "Si", "C", "C", "C", "C", "C", "C", "C", "Si", "Si", "Si", "Si", "Si", "Si", "Si", "C", "C", "C", "C", "C", "C", "C", "Si", "Si", "Si", "Si", "Si", "Si", "Si", "C", "C", "C", "C", "C", "C", "C", "Si", "Si", "Si", "Si", "Si", "Si", "Si", "C", "C", "C", "C", "C", "C", "C", "Si", "Si", "Si", "Si", "Si", "Si", "Si", "C", "C", "C", "C", "C", "C", "C", "Si", "Si", "Si", "Si", "Si", "Si", "Si", "C", "C", "C", "C", "C", "C", "C", "Si", "Si", "Si", "Si", "Si", "Si", "Si", "C", "C", "C", "C", "C", "C", "C", "Si", "Si", "Si", "Si", "Si", "Si", "Si", "C", "C", "C", "C", "C", "C", "C", "Si", "Si", "Si", "Si", "Si", "Si", "Si", "Rh", "Si", "Si", "Rh", "Rh", "Rh", "Ga", "Ga", "Ga", "Ga", "Rh", "Rh", "Rh", "Rh", "Ga", "Ga", "Ga", "Ga", "Rh", "Rh", "Rh", "Rh", "Ga", "Ga", "Ga", "Ga", "Rh", "Rh", "Rh", "Rh", "Ga", "Ga", "Ga", "Ga", "Rh", "Rh", "Rh", "Rh", "Ga", "Ga", "Ga", "Ga", "Rh", "Rh", "Rh", "Rh"], "cartesian_positions_angstrom": [[-5.386, -0.452, -14.034], [-3.073, 6.213, -14.036], [-2.311, 2.218, -14.038], [-6.154, 3.547, -14.004], [-1.541, 4.435, -13.276], [-3.822, -2.202, -13.186], [-0.802, 0.45, -13.183], [-4.608, 1.739, -13.185], [-6.018, -2.622, -12.226], [-7.03, 1.419, -12.221], [-3.872, 3.85, -12.221], [-3.078, -0.004, -12.104], [-5.67, -0.316, -11.267], [-3.054, 5.901, -11.27], [-2.047, 2.399, -11.265], [-6.152, 3.548, -11.234], [-1.54, 4.437, -10.004], [-5.62, 1.695, -9.824], [-4.818, 4.936, -9.824], [-0.33, 1.349, -9.823], [-4.258, -0.896, -9.578], [-3.261, 1.476, -9.576], [-1.707, -0.58, -9.578], [-1.539, 4.437, -8.029], [-6.12, 1.753, -7.943], [-4.613, 4.475, -7.944], [-6.186, -3.57, -7.944], [-4.607, -0.876, -7.753], [-1.553, -0.892, -7.753], [-3.067, 1.762, -7.752], [-6.152, 3.55, -7.336], [-3.077, 3.573, -7.314], [-6.171, -1.789, -7.315], [-1.517, 6.202, -7.315], [-1.529, 0.891, -7.166], [-4.623, 0.891, -7.165], [-3.076, -1.788, -7.166], [-1.53, 0.889, -5.301], [-3.074, 3.568, -5.386], [-6.165, -1.784, -5.387], [-1.524, 6.206, -5.386], [-3.078, -1.784, -5.301], [-4.619, 0.893, -5.301], [-6.152, 3.551, -5.401], [-6.143, -3.549, -4.729], [-1.537, 4.439, -4.74], [-4.627, -0.894, -4.718], [-6.158, 1.781, -4.728], [-1.526, -0.898, -4.718], [-3.074, 1.79, -4.718], [-4.615, 4.43, -4.729], [-6.152, -3.552, -2.836], [-1.538, 4.44, -2.836], [-4.614, -0.888, -2.836], [-6.152, 1.776, -2.836], [-1.538, -0.888, -2.836], [-3.076, 1.776, -2.836], [-4.614, 4.44, -2.836], [-4.614, -2.664, -2.205], [-6.152, 0.0, -2.205], [-3.076, 0.0, -2.205], [-4.614, 2.664, -2.205], [0.0, 0.0, -2.205], [-1.538, 2.664, -2.205], [-3.076, 5.327, -2.205], [-4.614, -2.664, -0.312], [-6.152, 0.0, -0.312], [-3.076, 0.0, -0.312], [-4.614, 2.664, -0.312], [0.0, 0.0, -0.312], [-1.538, 2.664, -0.312], [-3.076, 5.327, -0.312], [-6.152, -3.552, 0.312], [-1.538, 4.44, 0.312], [-4.614, -0.888, 0.312], [-6.152, 1.776, 0.312], [-1.538, -0.888, 0.312], [-3.076, 1.776, 0.312], [-4.614, 4.44, 0.312], [-6.152, -3.552, 2.199], [-1.538, 4.44, 2.199], [-4.614, -0.888, 2.199], [-6.152, 1.776, 2.199], [-1.538, -0.888, 2.199], [-3.076, 1.776, 2.199], [-4.614, 4.44, 2.199], [-1.538, 0.888, 2.83], [-3.076, 3.552, 2.83], [-6.152, -1.776, 2.83], [-1.538, 6.215, 2.83], [-3.076, -1.776, 2.83], [-4.614, 0.888, 2.83], [-6.152, 3.552, 2.83], [-1.54, 0.898, 4.723], [-3.07, 3.549, 4.728], [-6.141, -1.777, 4.725], [-1.538, 6.221, 4.726], [-3.081, -1.775, 4.728], [-4.615, 0.889, 4.734], [-6.157, 3.546, 4.724], [-6.151, -3.552, 5.356], [-1.521, 4.441, 5.335], [-4.614, -0.882, 5.368], [-6.151, 1.774, 5.363], [-1.545, -0.874, 5.335], [-3.078, 1.773, 5.363], [-4.619, 4.43, 5.334], [-1.51, 4.448, 7.212], [-4.618, 4.424, 7.211], [-1.554, -0.868, 7.212], [-6.152, -3.551, 7.257], [-3.078, 1.766, 7.266], [-6.149, 1.775, 7.265], [-4.62, -0.878, 7.274], [-3.067, 5.333, 7.749], [-1.549, 2.687, 7.859], [-4.596, -2.659, 7.864], [-1.55, 7.974, 7.871], [-4.609, 2.658, 7.898], [-3.085, -0.012, 7.926], [-6.152, 0.016, 7.938], [-3.064, 5.338, 9.561], [-1.554, 2.715, 9.751], [-4.578, -2.674, 9.761], [-1.579, 7.963, 9.766], [-4.584, 2.655, 9.82], [-3.108, -0.056, 9.88], [-6.178, 0.052, 9.894], [-6.158, -3.544, 10.238], [-4.52, 4.495, 10.31], [-1.549, -0.991, 10.411], [-1.622, 4.502, 10.408], [-2.992, 1.726, 10.47], [-6.175, 1.875, 10.568], [-4.693, -0.943, 10.585], [-3.176, 5.207, 12.33], [-4.035, 3.028, 12.393], [-6.241, -3.596, 12.464], [-5.435, -1.383, 12.886], [-2.441, 1.429, 12.96], [-6.216, 2.617, 12.977], [-0.963, -0.63, 13.324], [-1.626, 3.681, 13.604], [-3.865, -3.031, 13.649], [-4.742, 0.774, 13.718], [-3.113, -0.888, 14.713], [-7.076, 0.453, 14.723], [-3.948, 3.153, 14.781], [-6.272, -3.571, 14.8], [-5.486, -1.321, 15.568], [-2.42, 1.322, 15.605], [-6.272, 2.65, 15.61], [-3.171, 5.357, 15.62], [-0.874, -0.429, 16.598], [-3.958, -3.1, 16.54], [-1.651, 3.546, 16.551], [-4.725, 0.887, 16.548], [-6.259, -3.54, 17.466], [-3.186, -0.886, 17.412], [-7.032, 0.441, 17.415], [-3.957, 3.113, 17.451], [-3.19, 5.33, 18.358], [-6.256, 2.666, 18.353], [-2.427, 1.337, 18.362], [-5.489, -1.323, 18.346], [-0.878, -0.44, 19.251], [-3.957, -3.101, 19.252], [-1.649, 3.559, 19.247], [-4.728, 0.889, 19.258], [-3.96, 3.112, 20.155], [-7.033, 0.447, 20.147], [-3.185, -0.884, 20.153], [-6.265, -3.542, 20.154], [-3.192, 5.332, 21.079], [-6.263, 2.672, 21.075], [-2.421, 1.337, 21.076], [-5.492, -1.329, 21.076], [-4.745, 0.886, 21.941], [-1.649, 3.575, 21.939], [-3.959, -3.102, 21.951], [-0.867, -0.449, 21.937]]}, "structure_relaxed_in_r2scan": {"lattice_angstrom": [[-1.538, 7.991, 0.0], [-6.152, -5.327, 0.0], [-0.849, -3.104, 36.963]], "species": ["Ga", "Ga", "Ga", "Ga", "Rh", "Rh", "Rh", "Rh", "Ga", "Ga", "Ga", "Ga", "Rh", "Rh", "Rh", "Rh", "Si", "Si", "Si", "Si", "Si", "Si", "Si", "C", "C", "C", "C", "C", "C", "C", "Si", "Si", "Si", "Si", "Si", "Si", "Si", "C", "C", "C", "C", "C", "C", "C", "Si", "Si", "Si", "Si", "Si", "Si", "Si", "C", "C", "C", "C", "C", "C", "C", "Si", "Si", "Si", "Si", "Si", "Si", "Si", "C", "C", "C", "C", "C", "C", "C", "Si", "Si", "Si", "Si", "Si", "Si", "Si", "C", "C", "C", "C", "C", "C", "C", "Si", "Si", "Si", "Si", "Si", "Si", "Si", "C", "C", "C", "C", "C", "C", "C", "Si", "Si", "Si", "Si", "Si", "Si", "Si", "C", "C", "C", "C", "C", "C", "C", "Si", "Si", "Si", "Si", "Si", "Si", "Si", "C", "C", "C", "C", "C", "C", "C", "Si", "Si", "Si", "Si", "Si", "Si", "Si", "Rh", "Si", "Si", "Rh", "Rh", "Rh", "Ga", "Ga", "Ga", "Ga", "Rh", "Rh", "Rh", "Rh", "Ga", "Ga", "Ga", "Ga", "Rh", "Rh", "Rh", "Rh", "Ga", "Ga", "Ga", "Ga", "Rh", "Rh", "Rh", "Rh", "Ga", "Ga", "Ga", "Ga", "Rh", "Rh", "Rh", "Rh", "Ga", "Ga", "Ga", "Ga", "Rh", "Rh", "Rh", "Rh"], "cartesian_positions_angstrom": [[-5.39, -0.44, -14.034], [-3.072, 6.234, -14.041], [-2.32, 2.235, -14.042], [-6.161, 3.563, -14.003], [-1.546, 4.445, -13.342], [-3.816, -2.179, -13.218], [-0.825, 0.467, -13.207], [-4.612, 1.746, -13.219], [-6.011, -2.622, -12.228], [-7.03, 1.446, -12.232], [-3.895, 3.868, -12.243], [-3.096, 0.021, -12.069], [-5.742, -0.326, -11.259], [-2.972, 5.838, -11.244], [-2.038, 2.492, -11.256], [-6.157, 3.558, -11.261], [-1.523, 4.438, -9.931], [-5.606, 1.702, -9.83], [-4.81, 4.957, -9.828], [-0.353, 1.344, -9.826], [-4.302, -0.894, -9.588], [-3.237, 1.509, -9.586], [-1.693, -0.613, -9.586], [-1.535, 4.437, -7.995], [-6.121, 1.76, -7.951], [-4.614, 4.475, -7.949], [-6.181, -3.57, -7.948], [-4.601, -0.865, -7.759], [-1.563, -0.888, -7.757], [-3.061, 1.754, -7.757], [-6.15, 3.552, -7.334], [-3.077, 3.568, -7.308], [-6.164, -1.785, -7.305], [-1.523, 6.208, -7.31], [-1.524, 0.893, -7.163], [-4.624, 0.899, -7.166], [-3.078, -1.789, -7.165], [-1.532, 0.889, -5.3], [-3.078, 3.569, -5.381], [-6.164, -1.787, -5.379], [-1.521, 6.21, -5.382], [-3.078, -1.783, -5.302], [-4.619, 0.893, -5.302], [-6.151, 3.552, -5.394], [-6.144, -3.552, -4.728], [-1.538, 4.44, -4.742], [-4.626, -0.895, -4.72], [-6.156, 1.782, -4.728], [-1.526, -0.897, -4.721], [-3.076, 1.791, -4.72], [-4.616, 4.433, -4.728], [-6.152, -3.552, -2.836], [-1.538, 4.44, -2.836], [-4.614, -0.888, -2.836], [-6.152, 1.776, -2.836], [-1.538, -0.888, -2.836], [-3.076, 1.776, -2.836], [-4.614, 4.44, -2.836], [-4.614, -2.664, -2.205], [-6.152, 0.0, -2.205], [-3.076, 0.0, -2.205], [-4.614, 2.664, -2.205], [0.0, 0.0, -2.205], [-1.538, 2.664, -2.205], [-3.076, 5.327, -2.205], [-4.614, -2.664, -0.312], [-6.152, 0.0, -0.312], [-3.076, 0.0, -0.312], [-4.614, 2.664, -0.312], [0.0, 0.0, -0.312], [-1.538, 2.664, -0.312], [-3.076, 5.327, -0.312], [-6.152, -3.552, 0.312], [-1.538, 4.44, 0.312], [-4.614, -0.888, 0.312], [-6.152, 1.776, 0.312], [-1.538, -0.888, 0.312], [-3.076, 1.776, 0.312], [-4.614, 4.44, 0.312], [-6.152, -3.552, 2.199], [-1.538, 4.44, 2.199], [-4.614, -0.888, 2.199], [-6.152, 1.776, 2.199], [-1.538, -0.888, 2.199], [-3.076, 1.776, 2.199], [-4.614, 4.44, 2.199], [-1.538, 0.888, 2.83], [-3.076, 3.552, 2.83], [-6.152, -1.776, 2.83], [-1.538, 6.215, 2.83], [-3.076, -1.776, 2.83], [-4.614, 0.888, 2.83], [-6.152, 3.552, 2.83], [-1.54, 0.894, 4.72], [-3.07, 3.547, 4.728], [-6.142, -1.778, 4.723], [-1.542, 6.221, 4.725], [-3.083, -1.777, 4.726], [-4.614, 0.885, 4.731], [-6.159, 3.543, 4.722], [-6.153, -3.554, 5.354], [-1.522, 4.441, 5.337], [-4.616, -0.885, 5.37], [-6.151, 1.771, 5.36], [-1.55, -0.876, 5.34], [-3.077, 1.768, 5.362], [-4.622, 4.427, 5.331], [-1.518, 4.443, 7.211], [-4.625, 4.42, 7.204], [-1.558, -0.873, 7.213], [-6.157, -3.556, 7.252], [-3.08, 1.757, 7.266], [-6.152, 1.781, 7.262], [-4.632, -0.884, 7.274], [-3.076, 5.328, 7.748], [-1.553, 2.682, 7.866], [-4.602, -2.665, 7.866], [-1.556, 7.969, 7.877], [-4.605, 2.656, 7.892], [-3.094, -0.026, 7.931], [-6.163, 0.02, 7.935], [-3.067, 5.335, 9.558], [-1.554, 2.707, 9.754], [-4.585, -2.685, 9.755], [-1.578, 7.959, 9.763], [-4.583, 2.648, 9.825], [-3.107, -0.074, 9.889], [-6.187, 0.048, 9.898], [-6.162, -3.558, 10.232], [-4.525, 4.496, 10.307], [-1.543, -1.006, 10.426], [-1.633, 4.501, 10.407], [-2.99, 1.708, 10.466], [-6.179, 1.866, 10.568], [-4.704, -0.951, 10.581], [-3.14, 5.234, 12.412], [-4.031, 3.049, 12.328], [-6.192, -3.544, 12.435], [-5.378, -1.339, 12.907], [-2.418, 1.475, 12.965], [-6.19, 2.632, 12.996], [-0.932, -0.561, 13.224], [-1.569, 3.699, 13.555], [-3.854, -3.027, 13.632], [-4.704, 0.812, 13.679], [-3.068, -0.88, 14.7], [-7.068, 0.47, 14.717], [-3.913, 3.192, 14.742], [-6.253, -3.568, 14.771], [-5.466, -1.314, 15.544], [-2.386, 1.345, 15.576], [-6.244, 2.672, 15.59], [-3.142, 5.367, 15.617], [-0.842, -0.408, 16.601], [-3.94, -3.084, 16.526], [-1.621, 3.551, 16.554], [-4.693, 0.906, 16.502], [-6.231, -3.528, 17.457], [-3.16, -0.87, 17.375], [-7.003, 0.454, 17.381], [-3.932, 3.126, 17.426], [-3.17, 5.343, 18.35], [-6.218, 2.674, 18.344], [-2.413, 1.345, 18.357], [-5.456, -1.3, 18.333], [-0.854, -0.428, 19.235], [-3.93, -3.088, 19.241], [-1.623, 3.57, 19.231], [-4.699, 0.904, 19.254], [-3.93, 3.126, 20.154], [-7.011, 0.458, 20.117], [-3.159, -0.876, 20.146], [-6.24, -3.533, 20.143], [-3.164, 5.345, 21.086], [-6.237, 2.681, 21.074], [-2.394, 1.348, 21.068], [-5.468, -1.313, 21.077], [-4.731, 0.894, 21.926], [-1.617, 3.596, 21.923], [-3.936, -3.091, 21.935], [-0.832, -0.449, 21.921]]}}], "notes_on_the_results": {"notes": ["the search could add or remove atoms at the chemical potentials given, as if from a reservoir, and the interface energy includes what that gained; had the two crystals been their only source, with pure elements left over, the same cells would give 2.37 J/m², or less if those elements reacted in turn"]}, "run_times": ["structure search with the learned potential PET-MAD (181 atoms): 1,324 s on 16 vCPUs (AMD EPYC).", "r²SCAN relaxation in our DFT code (181 atoms): 245 s on 16 vCPUs (Intel Xeon).", "r²SCAN single point in our DFT code (181 atoms): 1,044 s on 16 vCPUs (Intel Xeon)."]}